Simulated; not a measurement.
{"formula": "C11H15N3O5", "space_group": "P-1", "property": "refractive index and optical absorption", "method": {"name": "r²SCAN+rVV10 by independent particles, moved to HSE06's gap, without excitons, local fields, phonons or spin–orbit coupling", "program": "dft", "known_error": "In our tests on three crystals of molecules or rare-gas atoms the refractive index was 6 to 9% too high, partly because their relaxed cells are denser than the measured ones."}, "notes": ["Local fields, which are strong in a molecule or a molecular ion, would lower the index most along its bonds, and can halve the birefringence, though they hardly changed a carbonate's.", "The onsets rest on HSE06's gap, which is too narrow in such crystals, and leave out excitons, which lower a real edge and so take back much of that error, or reverse it. In our two tests, that gap lay 0.3 and 0.4 eV above the measured edge of absorption.", "Coordinates of k are in the reciprocal axes of the conventional cell.", "The remaining notes are on the crystal's structure and ground state.", "In a crystal of molecules, the gap in r²SCAN+rVV10 was typically 35 to 45% narrower than by G₀W₀ in our tests."], "values": {"refractive_index_at_long_wavelengths": 1.67, "electronic_permittivity": 2.8, "refractive_index_at_589_nm": 1.7, "refractive_index_at_589_nm_by_polarisation": {"at 27° from b": 1.54, "at 48° from a": 1.75, "at 52° from a": 1.79}, "birefringence_at_long_wavelengths": 0.226, "birefringence_at_589_nm": 0.25, "abbe_number": 33, "onset_of_direct_absorption_at_1_per_μm_eV": 4.38, "onset_above_band_gap_eV": 0.03, "onset_of_direct_absorption_at_10_per_μm_eV": 4.85, "direct_absorption_at_589_nm_per_μm": 0, "efficiency_of_an_ideal_solar_cell_0.5_μm_thick_by_direct_absorption_percent": 0.0}, "structure": {"cell": {"a": 5.014, "b": 7.92, "c": 15.79, "alpha": 78.69, "beta": 82.66, "gamma": 73.64}, "sites": [["C", "2i", 0.0163, 0.4378, 0.2168], ["C", "2i", 0.0576, 0.5801, 0.1398], ["C", "2i", 0.047, 0.1934, 0.6631], ["C", "2i", 0.1067, 0.271, 0.579], ["C", "2i", 0.1554, 0.3796, 0.9252], ["C", "2i", 0.1915, 0.9793, 0.7966], ["C", "2i", 0.256, 0.0597, 0.7052], ["C", "2i", 0.2717, 0.5138, 0.7363], ["C", "2i", 0.304, 0.6311, 0.6502], ["C", "2i", 0.4429, 0.9068, 0.4233], ["C", "2i", 0.484, 0.9929, 0.3393], ["H", "2i", 0.0582, 0.7044, 0.1599], ["H", "2i", 0.0517, 0.6257, 0.4559], ["H", "2i", 0.0477, 0.3111, 0.1945], ["H", "2i", 0.1573, 0.7626, 0.3043], ["H", "2i", 0.1726, 0.4184, 0.2625], ["H", "2i", 0.2124, 0.9249, 0.9597], ["H", "2i", 0.2606, 0.5363, 0.1041], ["H", "2i", 0.2439, 0.9429, 0.4604], ["H", "2i", 0.328, 0.3761, 0.7242], ["H", "2i", 0.3138, 0.0995, 0.3119], ["H", "2i", 0.3545, 0.198, 0.0118], ["H", "2i", 0.3205, 0.7216, 0.9368], ["H", "2i", 0.4309, 0.5195, 0.7762], ["H", "2i", 0.4194, 0.3312, 0.4452], ["H", "2i", 0.4001, 0.0627, 0.1746], ["O", "2i", 0.0487, 0.0205, 0.1737], ["O", "2i", 0.1191, 0.7552, 0.6185], ["O", "2i", 0.2018, 0.216, 0.9702], ["O", "2i", 0.2748, 0.4874, 0.9365], ["O", "2i", 0.4407, 0.4163, 0.3871], ["N", "2i", 0.3577, 0.2231, 0.5369], ["N", "2i", 0.3764, 0.838, 0.9326], ["N", "2i", 0.4125, 0.9099, 0.8445]], "relaxed_in": "r²SCAN+rVV10", "starting_structure": "a measured one from the Crystallography Open Database"}, "ground_state": {"method": "r²SCAN+rVV10", "program": "dft", "energy_above_hull_meV_per_atom": 186, "magnetic_order": "none"}, "notes_on_the_results": {"notes": ["Every transition is moved up by 1.02 eV, which makes the least direct gap 4.35 eV, as in HSE06. That is also its band gap.", "The transition across r²SCAN+rVV10's least direct gap, at the zone-boundary point k = (0.5, 0.5, 0.5), is forbidden or nearly so: its Kane energy 2|p|²/m is under 0.01 eV. The first transition at that point whose mean Kane energy is 1 eV or more lies 0.52 eV higher.", "Some polarisation reaches 1 per μm at 4.36 eV, and at 4.80 eV all of them do, a spread of 0.43 eV. The first polarisation lies nearly perpendicular to the bc plane and the last nearly perpendicular to the ab plane, 72° apart. In between, the strongest absorption falls back to 1.1 per μm, at 4.73 eV.", "Up to 11 eV, the mean ε₂, smoothed by 0.1 eV, has peaks of 1.2 at 5.2 eV, 3.1 at 6.2 eV and 2.3 at 8.0 eV.", "The remaining notes are on the crystal's structure and ground state.", "Its volume ends 6% smaller than in the measured structure from which it began. The calculation leaves out thermal and zero-point expansion."]}, "run_times": {"this_property": ["HSE06 single point with band energies (68 atoms, 12 k-points, bands at 8 k-points): 68 s on 16 vCPUs (Intel Xeon).", "r²SCAN+rVV10 single point with independent-particle optics (68 atoms, 30 k-points, 256 bands, k·p interpolation between the k-points): 77 s on 16 vCPUs (Intel Xeon).", "r²SCAN+rVV10 single point with independent-particle optics (68 atoms, 30 k-points, 1 k-point for the optics, 92 empty bands): 33 s on 16 vCPUs (Intel Xeon).", "Together these used 47 vCPU-minutes."]}}